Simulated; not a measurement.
{"formula": "Ba3Nb2O2(PO4)4", "space_group": "P-1", "property": "point defect", "of": {"defect": "F on O's site", "site": ["O", "2i", 0.232, 0.5691, 0.5956]}, "method": {"name": "r²SCAN supercell at one k-point, searched from several starting structures in PBEsol, relaxed in VASP, given its energies by single points in our DFT code, corrected for its size, and set against HSE06's band edges", "program": "VASP 6.6.1 for the supercells' structures, with our DFT code for their energies, our DFT code for the band edges and the permittivity, and pydefect 0.10.1 for the correction", "known_error": "Twenty donors' levels were 0.15 eV from measured ones on average, but the seven deeper than 0.1 eV were 0.4 off and the worst 1.4; formation energies were 0.5 eV off for Schottky and Frenkel pairs, nearly all in halides, and a like calculation of neutral oxygen vacancies was 0.8 eV off. All those tests but the oxygen vacancies' had VASP's energies for the supercells, and not our DFT code's. The cells weren't relaxed again in our DFT code, which would usually change the energies only slightly. A capture's relaxation and emission peak are more sensitive to that."}, "notes": ["Only the nearest neighbours are listed, so longer bonds may be left out. In such a compound of Nb, HSE06's gap may be too wide as well as too narrow, and the levels' depths err with it. The edges' error also passes into the formation energies of charged states, and of those with a shallow or localised carrier.", "The remaining notes are on the crystal's structure and ground state.", "In a wide-gap oxide of Ti, V, Nb, Ta, Mo or W, the gap in r²SCAN is typically 0 to 15% below the measured edge of absorption, by our tests."], "caution": "Some of these results are doubtful; see the notes after them.", "structure": {"cell": {"a": 4.943, "b": 8.986, "c": 9.564, "alpha": 87.42, "beta": 79.97, "gamma": 78.92}, "sites": [["Ba", "1a", 0, 0, 0], ["Ba", "2i", 0.5056, 0.7706, 0.4067], ["Nb", "2i", 0.2339, 0.6162, 0.7714], ["P", "2i", 0.2034, 0.6306, 0.1396], ["P", "2i", 0.3188, 0.1232, 0.2793], ["O", "2i", 0.034, 0.7525, 0.2406], ["O", "2i", 0.0462, 0.1871, 0.2169], ["O", "2i", 0.0652, 0.4902, 0.1396], ["O", "2i", 0.249, 0.0676, 0.4304], ["O", "2i", 0.232, 0.5691, 0.5956], ["O", "2i", 0.2558, 0.6919, 0.9878], ["O", "2i", 0.4677, 0.2608, 0.2865], ["O", "2i", 0.4881, 0.5718, 0.1913], ["O", "2i", 0.4935, 0.0011, 0.1797]], "relaxed_in": "r²SCAN", "starting_structure": "a measured one from the Crystallography Open Database"}, "values": {"host_band_gap_eV": 4.89, "stable_charges": [1, 0], "further_charges_may_be_stable": true, "transition_levels": [{"charges": "+1/0", "above_valence_band_eV": 3.7, "below_conduction_band_eV": 1.2}], "formation_energy_with_fermi_level_at_valence_band_top_eV": {"+1": -3.11, "0": 0.59}, "formation_energy_with_fermi_level_in_mid_gap_eV": -0.67, "growth_for_these_energies": {"favours_the_defect": "most", "chemical_potentials_from_elements_at_0_K_eV": {"F": -4.08, "O": -3.33}, "in_equilibrium_with": ["solid Ba₂P₂O₇ from the Materials Project", "solid NbO(PO₄) from the Materials Project", "solid NbP from the Materials Project", "solid Ba₂NbO(PO₄)₂F from the Materials Project"]}, "unpaired_electrons": {"+1": 0, "0": 1}, "capture_of_a_carrier": {"charge_before": 0, "captures": "hole", "zero_phonon_line_eV": 3.7, "relaxation_energy_eV": 1.13, "mean_phonon_energy_meV": 96, "huang_rhys_factor": null, "classical_barrier_to_nonradiative_capture_eV": null, "emission_peak_if_radiative_eV": 2.57, "emission_width_at_300_K_eV": 0.79}}, "ground_state": {"method": "r²SCAN", "program": "our DFT code", "energy_above_hull_meV_per_atom": 0, "magnetic_order": "none"}, "notes_on_the_results": {"notes": ["Charges from +1 to −1 were calculated, in a supercell of 81 atoms whose images lie 11.1 Å apart. There, at one mean-value k-point, away from Γ, VASP relaxed twelve defect structures with PBEsol, and then, with r²SCAN, the best at each charge that the defect held. A relaxation stops, often at its first step in the second functional, once it is predicted to gain under 4 meV more in the first or 8 meV in the second, and that gain is counted. One that runs out of steps may have up to 50 meV left. The size correction (after Kumagai and Oba) uses a static permittivity of 8.2 to 12.4 by axis. Of three sites it is on the one that is lowest at a charge of +1, by 1.07 and 1.21 eV in PBEsol. Its other charges were started only there, and on another site its levels may differ. Of the nine sites that O has, only three were calculated.", "Aligned by the mean electrostatic potential, HSE06's valence-band top lies 0.80 eV below r²SCAN's, and its conduction-band bottom 0.44 eV above r²SCAN's, whose gap is 3.66 eV with the supercell's settings. Unless it is said below, a deep level stays put while those edges move, so its depth changes by that edge's shift.", "The formation energies and levels are from single points in our DFT code with r²SCAN, at the same k-point, on the structures that VASP relaxed: the perfect cell's and the defect's at charges of +1, 0 and −1. The elements' energies are our DFT code's too, as the chemical potentials are. The structures, the spins, the orbitals that decide which states count and the relaxation that follows a capture are VASP's. So are r²SCAN's own gap and band edges above, and the energy by which the perfect crystal traps a carrier, which therefore compares only roughly with the energies here.", "At a charge of +1, it has 1 Nb at 1.97 Å and 1 Ba at 2.89 Å, where O had 1 Nb at 1.75 Å and 1 Ba at 2.86 Å. At a charge of 0, with one unpaired electron and 90% of the atoms' spin on one Nb, it has 1 Nb at 2.05 Å and 1 Ba at 2.76 Å, where O had 1 Nb at 1.75 Å and 1 Ba at 2.86 Å.", "At a charge of 0 the defect can capture a hole from the valence-band top, which frees 3.70 eV. The atoms then move, by 2.0 amu^½ Å in mass-weighted distance, and give 1.13 eV to phonons, so the emission peaks at 2.57 eV. Of that relaxation, 0.42 eV is the correction for the cell's size, mostly for the ions' polarisation beyond it. The motion and its forces are only those within the cell. By the forces that set off that motion, the phonons' mean energy is 96 meV. That makes the band 0.77 eV wide at half its height in the cold, and 0.79 eV at 300 K. The classical barrier to capture and the Huang–Rhys factor are too sensitive to the small forces that were left on the initial structure to be given. Any error in HSE06's gap passes into these energies. Stiff modes rule the phonons' mean energy, so a Huang–Rhys factor made from it would be a lower bound. The hole is taken from its band's edge, though by this method it first traps itself in this crystal, by 1.08 eV, which would lower the zero-phonon line by as much. In our tests in GaN, this method's emission peaks were 0.15 to 0.9 eV too low.", "At a charge of −1 the extra electrons spread widely from each of the search's usual starting structures that settled in PBEsol, whose conduction band lies too low. So three distorted starting structures were relaxed again at a k-point where that band lies 0.06 eV higher. None gave a settled structure with those electrons localised in the gap. A DX centre isn't ruled out.", "These numbers aren't settled, and are only for information. With the Fermi level at the valence-band top, the formation energy came out at 6.49 eV at a charge of −1.", "F₂ and O₂ are taken as no richer than at 1000 K and 1 bar, and all else is at 0 K. With the Fermi level less than 3.11 eV above the valence-band top its energy is below zero, so it would form until it had pushed the Fermi level back. The supercell's shape and volume were held, and the strain around this F reaches its images, so the formation energies may be too high or too low."]}, "run_times": {"this_property": ["Our DFT code, r²SCAN single point, 5 runs: from 17 s (27 atoms, 24 k-points) to 84 s (81 atoms, 1 k-point) on 4 vCPUs, summing to 3.5 min.", "Our DFT code, HSE06 single point with band energies (27 atoms, 16 k-points, bands at 1 k-point): 2.6 min on 16 vCPUs (AMD EPYC).", "Our DFT code, r²SCAN single point with band energies (27 atoms, 54 k-points, bands at 4 k-points): 11 s on 16 vCPUs (AMD EPYC).", "Our DFT code, r²SCAN DFPT Γ-point phonons, permittivity and Born charges with their ground state (27 atoms, 24 k-points, further k-points of its own for the field's response): 68 s on 16 vCPUs (AMD EPYC).", "pydefect, finite-size charge corrections, 14 runs: 2 to 3 s each on 4 vCPUs (AMD EPYC), summing to 33 s.", "Its runs, timed or not, include those on the perfect crystal, and any on an element, but not those behind its hull of competing phases."]}}